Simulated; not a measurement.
{"fragment": "SiI2N(CH3)2", "formula": "SiC2H6NI2", "face": "C49-TiSi₂(021)", "about": "Part of a network of reactions for the thermal atomic layer deposition of TiSi2 on itself. The slab was cut from the crystal at rev-vdW-DF2's lattice (a = 3.537, b = 13.585, c = 3.572 Å), and is 8.6 Å thick, with its lowest 56% of atoms held and Si outermost. In rev-vdW-DF2 it had the lowest surface energy, by only 0.1%, of 34 endings of 9 low-index faces that aren't polar, each in its smallest cell, at chemical potentials midway between those of the film's equilibria with its two neighbouring solids. In rev-vdW-DF2's tests of this slab with Cl, CO and an adatom, a finer k-mesh than the energies' moved an energy of adsorption by up to 0.010 eV (0.7%), a wider cell (where the site was the same) by 0.01 eV (0.8%), and more held layers by 0.04 eV (3.3%), where the percentages are of those energies' mean size. By rev-vdW-DF2's static energies this ending would take up more Si even at the film's Si-poor limit, so a lone fragment here binds to a face that would probably be partly covered. The solid TiSi2 of a cycle's reactions is the usual form, against which this one's static energy is -0.015 eV an atom in rev-vdW-DF2. The film is taken to be this form of the crystal, though it may grow in another, or be amorphous.", "method": "Plane-wave PAW DFT. rev-vdW-DF2 made the structures and vibrations, from starts that learned potentials proposed, and r²SCAN+rVV10, optB88-vdW and RPBE are single points on those structures. optB88-vdW is close kin to rev-vdW-DF2, so their agreement shows little, and RPBE has no dispersion, so it binds large fragments too weakly. A star marks what is adsorbed. Each fragment is alone in its cell on a clean face, where a film that grows is crowded and rough. Energies are electronic, with no zero-point energy unless they say so. The slab is Ti30Si60, with its lowest 50 atoms held, in a cell of 1.36 nm² by 25 Å, with a dipole correction. Its k-mesh is 2×2 shifted for structures and 3×3 for energies, which are extrapolated from a Gaussian smearing of 0.2 eV. Each energy had a search for lower electronic states. rev-vdW-DF2's also tested for a magnet, and the other methods have spin only where it found one. Free molecules and solids were relaxed in rev-vdW-DF2 too, in cells and meshes of their own, and each method has one cutoff for them and the slab. Atoms count as bonded within 1.22 times the sum of their covalent radii plus 0.1 Å, and hollows of different stacking aren't told apart. Wavenumbers are with the slab held still, so by the reduced mass the stretch of a bond to one of its atoms is too low, by up to about half where that atom is much the lighter.", "search": "The learned potential PET-MAD relaxed 112 starts, which were made by docking it at random sites. It then tried 96 changes to the lowest. Another learned potential relaxed 144 more starts. DFT relaxed 5 of the proposed structures.", "known_errors": ["Against 9 binding energies of H, O and small molecules on Ru, Rh and Ir, derived from measurements, the mean absolute error was 0.33 eV (29% of the mean size) in rev-vdW-DF2, 0.49 (43%) in r²SCAN+rVV10, 0.33 (29%) in optB88-vdW and 0.29 (25%) in RPBE. In rev-vdW-DF2, all of them were too strong. RPBE's error is mostly that of NH₃ and two alkanes, which it binds too weakly or not at all. In rev-vdW-DF2, 7 differences between them of over 0.2 eV (0.61 on average) were 25% off, and 100% had the right sign. So rev-vdW-DF2 missed our pass mark (0.2 eV and 25%, with differences under 50% off and 85% right in sign). Trends between faces are barely tested. No measured case had a halogen, a precursor or a large ligand, or was on Mo or a compound.", "A random 75 early fragments were searched again, about three times as hard and from another seed. In rev-vdW-DF2 that found a state over 0.1 eV lower (3% of a mean formation energy) in 6 of them, by at most 0.8 eV. The larger ones among them had had about 50 to 65 starts on PET-MAD, where later ones have 112."], "first_starts_that_became_something_else_on_PET-MAD": {"SiIN(CH3)2* + I*": 40, "SiN(CH3)2* + 2 I*": 15}, "formation_energy_eV": {"reaction": "2 CH4(g) + NH3(g) + SiH4(g) + 2 HI(g) → SiI2N(CH3)2* + 5.5 H2(g)", "rev-vdW-DF2": -1.54, "r²SCAN+rVV10": -1.34, "optB88-vdW": -1.51, "RPBE": 0.92, "range": "2.46 eV, 185% of their mean size (0.20 eV without RPBE)", "signs": "differ, but only by RPBE's"}, "in_rev-vdW-DF2": {"bonded": "N to 1 Si; Si to 2 Si and 1 Ti; I to 1 Si and 1 Ti", "bonds_to_the_slab_Å": {"N5–Si(s)": [2.0], "Si10–Ti(s)": [2.46], "Si10–Si(s)": [2.72, 2.9], "I12–Si(s)": [2.69], "I12–Ti(s)": [2.95]}, "own_bonds_Å": {"C1–N5": 1.48, "N5–C6": 1.49, "N5–Si10": 1.93, "Si10–I11": 2.53, "Si10–I12": 2.89}, "bader_charge_e": -0.71, "bader_charges_e": {"C1": 0.28, "N5": -1.48, "C6": 0.25, "Si10": 0.86, "I11": -0.44, "I12": -0.36}, "work_function_eV": {"clean": 4.95, "with_it": 4.25}, "d_band_centre_of_the_bonded_atoms_when_clean_eV": 1.01, "largest_move_of_a_slab_atom_Å": 0.36, "wavenumbers_cm-1": "30 36 61 67 87 93 111 138 167 193 214 260 289 303 342 368 456 504 854 994 1064 1089 1133 1194 1376 1402 1414 1420 1435 1441 2920 2928 2995 3001 3010 3040", "poses_and_their_eV_above_it_on_the_structures_mesh": [["N to 1 Si; Si to 2 Si and 1 Ti; I to 1 Si and 1 Ti", 0.0], ["Si to 1 Si; I to 1 Si and 1 Ti", 0.4], ["Si to 1 Si", 0.46], ["N to 1 Si; Si to 1 Si", 0.52]], "structure_Å": "C1 0.00 0.00 2.45; H2 0.12 0.46 3.44; H3 -0.16 -1.08 2.57; H4 -0.88 0.42 1.94; N5 1.23 0.23 1.65; C6 2.32 -0.59 2.24; H7 3.28 -0.38 1.73; H8 2.09 -1.66 2.12; H9 2.42 -0.34 3.31; Si10 1.95 1.96 1.24; I11 2.82 2.80 3.47; I12 -0.55 3.34 1.63; Si(s) 1.04 -0.06 -0.33; Ti(s) 2.80 2.03 -1.07; Si(s) 2.67 4.49 0.00; Ti(s) 0.16 4.35 -1.04; Si(s) -1.69 2.24 -0.54"}, "doubts": ["Some of these results are doubtful; see the notes after them."], "notes_on_the_results": {"doubts": ["In DFT 1 of its 5 starts didn't stay whole, and the lowest of those became SiIN(CH3)2* + I*, so this minimum may be a high and short-lived one, whose energy is no guide to how strongly the face binds it."]}, "run_times": ["a search for a fragment's poses with the learned potential PET-MAD (102 atoms): 706 s on 16 vCPUs (AMD EPYC).", "relaxations with a learned potential, and not DFT (102 atoms): 29 s on one shared H100.", "rev-vdW-DF2 relaxation of a slab, 6 runs (90 to 102 atoms): 52 to 227 s each on 16 vCPUs (AMD EPYC, Intel Xeon).", "rev-vdW-DF2 single point on a slab, with a search for lower electronic states, 3 runs (90 to 102 atoms): 31 to 308 s each on 16 vCPUs (AMD EPYC, Intel Xeon).", "r²SCAN+rVV10 single point on a slab, with a search for lower electronic states, 2 runs (90 to 102 atoms): 119 to 316 s each on 16 vCPUs (AMD EPYC, Intel Xeon).", "optB88-vdW single point on a slab, with a search for lower electronic states, 2 runs (90 to 102 atoms): 33 to 114 s each on 16 vCPUs (AMD EPYC, Intel Xeon).", "RPBE single point on a slab, with a search for lower electronic states, 2 runs (90 to 102 atoms): 44 to 58 s each on 16 vCPUs (AMD EPYC).", "rev-vdW-DF2 force constants of an adsorbate by finite differences in the DFT code, 2 runs (102 atoms): 571 to 1,023 s each on 16 vCPUs (AMD EPYC, Intel Xeon)."]}